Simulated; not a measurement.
{"formula": "K2ReF8", "space_group": "Pnma", "property": "band gap", "method": {"name": "HSE06, without phonons or spin–orbit coupling", "program": "dft", "known_error": "In our one test on a magnet of a 4d or 5d metal HSE06's gap was about 2 eV wider than the measured one, and in 44 magnetic insulators of 3d metals it missed by 0.7 eV on average."}, "notes": ["The least direct gap is taken within one spin.", "HSE06's band edges were sought on its k-mesh, at points where the ground state's bands lie at or near their edges, and where its own levels pointed to a narrower gap. So a place that symmetry doesn't fix is usually taken from those bands, and is only rough.", "Excitations within a partly filled d shell can absorb light far below this gap.", "Spin–orbit coupling, which is left out, may change this gap.", "An atomic sphere holds only a third to three quarters of a 4d or 5d ion's spin.", "Coordinates of k are in the reciprocal axes of the conventional cell.", "The remaining notes are on the crystal's structure and ground state.", "The magnetic orders were compared without spin–orbit coupling, which is strong on Re, and can change which is lowest.", "r²SCAN can choose the wrong magnetic order, or give one to a crystal that really has none."], "caution": "The crystal's structure or ground state is in some doubt; see the notes after the results.", "values": {"band_gap_eV": 3.25, "gap_type": "between opposite spins", "valence_top_at": "near k = (0.01, 0.41, 0.03)", "conduction_bottom_at": "zone-boundary point k = (0, 0, 0.5)", "least_direct_gap_eV": 4.17, "least_direct_gap_at": "near k = (0.01, 0.41, 0.03)", "band_gap_with_spin_orbit_eV": null, "sizes_of_the_largest_moments_within_atomic_spheres_μB": {"Re": 0.51}}, "structure": {"cell": {"a": 8.622, "b": 5.846, "c": 12.44}, "sites": [["K", "4c", 0.0519, 0.25, 0.2103], ["K", "4c", 0.17, 0.25, 0.56], ["Re", "4c", 0.2148, 0.25, 0.8778], ["F", "4c", -0.0022, 0.25, 0.839], ["F", "4c", 0.2657, 0.25, 0.0309], ["F", "8d", 0.1047, 0.549, 0.3872], ["F", "8d", 0.1303, 0.5264, 0.9352], ["F", "8d", 0.2064, 0.0484, 0.7526]], "relaxed_in": "r²SCAN", "starting_structure": "a measured one from the Crystallography Open Database"}, "ground_state": {"method": "r²SCAN", "program": "dft", "energy_above_hull_meV_per_atom": 0, "band_gap_eV": 1.8, "band_gap_with_spin_orbit_eV": 1.73, "magnetic_order": "ferromagnetic", "kind_of_order_is_decided_in_this_method": false}, "notes_on_the_results": {"notes": ["The valence top is in the majority spin, and the conduction bottom in the other.", "HSE06 with spin–orbit coupling isn't set up here for magnets. The change that the coupling makes in r²SCAN would leave a gap of 3.19 eV, but what it does to this partly filled shell there needn't hold in HSE06.", "The remaining notes are on the crystal's structure and ground state.", "The magnetic order is undecided, since the lowest states are too close to rank with confidence.", "The gap depends on the order: in r²SCAN and on the same k-points, another state, with opposed spins and no net moment, has a gap that is 0.07 eV wider."]}, "run_times": {"this_property": ["HSE06 single point with band energies (44 atoms, 18 k-points, bands at 8 k-points, spin-polarised): 3.0 min on 32 vCPUs (Intel Xeon)."]}}